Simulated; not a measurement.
{"formula": "Rb2NbF6", "space_group": "P-3m1", "property": "electric field gradients and quadrupole couplings", "method": {"name": "r²SCAN", "program": "dft", "known_error": "In our tests on 74 crystals, none a known magnet or with a U, 83 quadrupole couplings lay typically 10% from the measured ones, but small ones can be far off, and in four salts with nearly degenerate d orbitals Fe's Mössbauer splittings were mostly 1.6 to 3 times too large."}, "notes": ["The gradients are for atoms at rest. Vzz is the tensor's principal value of largest size. A coupling is the size of eQVzz/h, for the isotope's tabulated quadrupole moment Q (Stone, IAEA, INDC(NDS)-0833, 2021).", "The gradients are those of the magnetic state, whose order, uneven filling of the orbitals or slight distortion can give a site a gradient or an asymmetry that the structure's symmetry forbids. Where it makes a site's atoms differ, the largest is given. An NQR line leaves out the hyperfine field of that order, which would split it.", "The remaining notes are on the crystal's structure and ground state.", "r²SCAN can choose the wrong magnetic order, or give one to a crystal that really has none."], "caution": "The crystal's structure or ground state is in some doubt; see the notes after the results.", "values": {"sites": {"Rb": {"Vzz_1e21_V_per_m2": -2.5, "asymmetry": 0.0, "isotope": "87Rb", "quadrupole_coupling_size_MHz": 8.08, "highest_NQR_line_MHz": 4.04}, "Nb": {"Vzz_1e21_V_per_m2": -9.23, "asymmetry": 0.0, "Vzz_axis": "along c", "isotope": "93Nb", "quadrupole_coupling_size_MHz": 71.4, "highest_NQR_line_MHz": 11.9}, "F": {"Vzz_1e21_V_per_m2": 4.52, "asymmetry": 0.76}}}, "structure": {"cell": {"a": 6.148, "c": 4.616}, "sites": [["Rb", "2d", "1/3", "2/3", 0.297], ["Nb", "1a", 0, 0, 0], ["F", "6i", 0.1605, 0.8395, 0.7807]], "relaxed_in": "r²SCAN", "starting_structure": "a measured one from the Crystallography Open Database"}, "ground_state": {"method": "r²SCAN", "program": "dft", "energy_above_hull_meV_per_atom": 0, "magnetic_order": "antiferromagnetic"}, "notes_on_the_results": {"notes": ["By Löwdin's projections, Nb's d orbitals hold 2.93 electrons, and dxy + dx²−y² − (dxz + dyz)/2 − dz² is −0.62, with z along the axis of Vzz. These counts move charge from anions to cations, so they compare only between sites with like neighbours, and to about 0.03 electron. A positive imbalance makes Vzz more positive, but uneven p orbitals, which aren't counted, often outweigh it.", "The remaining notes are on the crystal's structure and ground state.", "Learned potentials relaxed some other structures of this formula and put them higher, and DFT didn't calculate them, so one may still be lower.", "Without a U, the gap in r²SCAN of a compound with moments on an open d shell can be several times too narrow."]}, "run_times": {"this_property": ["r²SCAN single point with electric field gradients (18 atoms, 144 k-points, spin-polarised): 14 s on 16 vCPUs (AMD EPYC).", "r²SCAN single point (18 atoms, 144 k-points, spin-polarised): 16 s on 16 vCPUs (AMD EPYC).", "Together these used 8.0 vCPU-minutes."]}}